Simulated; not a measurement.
{"step": "HCO* → CH* + O*", "face": "NiSi(111)", "about": "Part of a network of reactions for the thermal atomic layer deposition of NiSi on itself. The slab was cut from the crystal at rev-vdW-DF2's lattice (a = 5.156, b = 3.364, c = 5.600 Å), and is 8.2 Å thick, with its lowest 57% of atoms held and Ni and Si outermost. In rev-vdW-DF2 it had the lowest surface energy, by only 1 to 3%, of 39 endings of 9 low-index faces that aren't polar, each in its smallest cell, at chemical potentials midway between those of the film's equilibria with its two neighbouring solids. In rev-vdW-DF2's tests of this slab with Cl, CO and an adatom, a finer k-mesh than the energies' moved an energy of adsorption by up to 0.01 eV (0.8%), a wider cell (where the site was the same) by 0.009 eV (0.7%), and more held layers by 0.03 eV (2.3%), where the percentages are of those energies' mean size.", "method": "Plane-wave PAW DFT in our DFT code. rev-vdW-DF2 made the structures and vibrations, from starts that learned potentials proposed, and r²SCAN+rVV10, optB88-vdW and RPBE are single points on those structures. optB88-vdW is close kin to rev-vdW-DF2, so their agreement shows little, and RPBE has no dispersion, so it binds large fragments too weakly. A star marks what is adsorbed. Each fragment is alone in its cell on a clean face, where a film that grows is crowded and rough. Energies are electronic, with no zero-point energy unless they say so. The slab is Ni42Si48, with its lowest 51 atoms held, in a cell of 1.16 nm² by 22.5 Å, with a dipole correction. Its k-mesh is 2×2 shifted for structures and 3×3 shifted for energies, which are extrapolated from a Gaussian smearing of 0.2 eV. Each energy had a search for lower electronic states. rev-vdW-DF2's also tested for a magnet, and the other methods have spin only where it found one. Wavenumbers are with the slab held still, so by the reduced mass the stretch of a bond to one of its atoms is too low, by up to about half where that atom is much the lighter. Reactants and products are each at their lowest found, and apart, from runs that aren't among those timed here. Atoms count as bonded within 1.22 times the sum of their covalent radii plus 0.1 Å, and hollows of different stacking aren't told apart.", "search": "The learned potential PET-MAD began 18 scans and 40 guesses with the bonds half made, and refined the lowest, which it also tried at 24 other places. Another learned potential climbed from 32 copies of the lowest tops. DFT tried 1 of the lowest paths, and a lower one may exist. Moves between sites and conformers are taken to be faster than the step. One calculator jumped between all these structures, which is the likely cause of any warning on its trajectory's energy.", "known_errors": ["Against 15 barriers of small molecules on Ru, Rh, Ir and NiAl, derived from measurements (three are those of functionals that match molecular beams, one of them RPBE), the mean absolute error was 0.41 eV (46% of the mean size) in rev-vdW-DF2, 0.50 (55%) in r²SCAN+rVV10, 0.35 (39%) in optB88-vdW and 0.16 (18%) in RPBE. On average rev-vdW-DF2 put the 7 from the gas 0.56 eV (77%) too low, the 5 splittings on the surface 0.29 eV (31%) too low and the 3 recombinations 0.28 eV (22%) too high. In rev-vdW-DF2, 29 differences between them of over 0.2 eV (0.87 on average) were 58% off, and 86% had the right sign. So rev-vdW-DF2 missed our pass mark (0.2 eV and 25%, with differences under 50% off and 85% right in sign). RPBE met it. Trends between faces are barely tested. No measured case had a halogen, a precursor or a large ligand, or was on Mo or a silicide.", "A random 162 steps were searched again on PET-MAD alone, about three times as hard and from another seed. In rev-vdW-DF2 its top was over 0.1 eV lower (about 14% of a typical barrier) in 24, and that much higher in 11. Only 10 of the lower ones were converged saddles that lead to the products, and those were at most 0.5 eV lower.", "As a test of the program alone, VASP made r²SCAN+rVV10 single points on the same structures for 1099 steps of smaller fragments without spin. Its barriers differed from our DFT code's by a mean 0.004 eV (0.6% of their mean size), and by at most 0.03."], "outcome": "The top is a saddle that was converged on DFT's forces, with a negative curvature along its mode. DFT relaxations from its two sides gave the structures before and after it. Those could stop at 0.05 eV/Å, so either may be a shelf and no true minimum.", "top_above_the_reactants_eV": {"rev-vdW-DF2": 0.55, "r²SCAN+rVV10": 0.57, "optB88-vdW": 0.54, "RPBE": 0.75, "range": "0.21 eV, 35% of their mean size (0.03 eV without RPBE)"}, "reaction_energy_eV": {"rev-vdW-DF2": -0.97, "r²SCAN+rVV10": -1.09, "optB88-vdW": -0.99, "RPBE": -0.87, "range": "0.22 eV, 22% of their mean size (0.12 eV without RPBE)", "signs": "agree"}, "rates": {"about": "By transition-state theory, at kT/h over the highest in free energy of the top and the two sides, with no tunnelling, diffusion or count of equivalent paths. Where two fragments meet, a constant is per site, and is to be multiplied by both coverages. The adsorbate's atoms vibrate harmonically on a rigid slab, with imaginary modes and those under 50 cm⁻¹ raised to that, which understates the entropy of what is loosely bound.", "°C": [200, 300, 400], "forward": {"rev-vdW-DF2_zero_point_change_to_the_top_eV": -0.06, "rev-vdW-DF2_prefactor_over_the_top_at_300_°C_per_s": "7.9e+12", "log10_rate_constant_per_s": {"rev-vdW-DF2": [7.5, 8.5, 9.2], "r²SCAN+rVV10": [7.3, 8.4, 9.1], "optB88-vdW": [7.7, 8.7, 9.3], "RPBE": [5.5, 6.8, 7.8], "range": [2.2, 1.9, 1.5], "range_without_RPBE": [0.4, 0.3, 0.2]}}, "backward": {"rev-vdW-DF2_zero_point_change_to_the_top_eV": -0.01, "rev-vdW-DF2_prefactor_over_the_top_at_300_°C_per_s": "6.0e+12", "log10_rate_constant_per_s": {"rev-vdW-DF2": [-3.4, -0.5, 1.5], "r²SCAN+rVV10": [-4.8, -1.7, 0.5], "optB88-vdW": [-3.4, -0.6, 1.4], "RPBE": [-4.4, -1.3, 0.8], "range": [1.4, 1.2, 1.0], "range_without_RPBE": [1.4, 1.2, 1.0]}}}, "in_rev-vdW-DF2": {"apart": {"HCO*": "C to 2 Si; O to 1 Si", "CH*": "C to 1 Ni and 3 Si", "O*": "O to 2 Si"}, "along_the_path": {"before": {"eV_against_the_top_on_the_structures_mesh": -0.26, "parting_C1–O3_Å": 1.49, "bonded": "C to 1 Ni and 1 Si; O to 2 Si"}, "top": {"eV_against_the_top_on_the_structures_mesh": 0.0, "parting_C1–O3_Å": 1.92, "bonded": "C to 1 Ni and 1 Si; O to 2 Si"}, "after": {"eV_against_the_top_on_the_structures_mesh": -1.03, "parting_C1–O3_Å": 3.07, "bonded": "C to 1 Ni and 2 Si; O to 2 Si"}}, "at_the_top": {"bonds_to_the_slab_Å": {"C1–Si(s)": [1.86], "C1–Ni(s)": [1.9], "O3–Si(s)": [1.75, 1.77]}, "own_bonds_Å": {"C1–H2": 1.1}, "bader_charge_e": -2.17, "bader_charges_e": {"C1": -0.81, "H2": 0.09, "O3": -1.44}, "work_function_eV": {"clean": 4.92, "with_it": 4.79}, "d_band_centre_of_the_bonded_atoms_when_clean_eV": -1.9, "largest_move_of_a_slab_atom_Å": 0.51, "wavenumbers_cm-1": "372i 275 443 483 502 609 806 948 3052", "structure_Å": "C1 0.00 0.00 0.65; H2 -0.08 -0.01 1.74; O3 1.80 0.67 0.68; Si(s) 0.10 -1.52 -0.41; Ni(s) -0.92 1.26 -0.43; Si(s) 1.28 2.04 -0.32; Si(s) 2.99 -0.15 -0.30"}}, "run_times": ["a search for a fragment's poses with the learned potential PET-MAD (93 atoms): 200 s on 16 vCPUs (AMD EPYC).", "a search for a step's saddles with the learned potential PET-MAD (93 atoms): 439 s on 16 vCPUs (AMD EPYC).", "rev-vdW-DF2 search for a saddle and its ends in our DFT code, with the learned potential PET-MAD choosing the steps (93 atoms): 458 s on 16 vCPUs (AMD EPYC).", "rev-vdW-DF2 relaxation of a slab in our DFT code (90 atoms): 40 s on 16 vCPUs (AMD EPYC).", "rev-vdW-DF2 single point on a slab in our DFT code, with a search for lower electronic states, 3 runs (90 to 93 atoms): 17 to 319 s each on 16 vCPUs (AMD EPYC).", "r²SCAN+rVV10 single point on a slab in our DFT code, with a search for lower electronic states, 2 runs (90 to 93 atoms): 106 to 177 s each on 16 vCPUs (AMD EPYC).", "optB88-vdW single point on a slab in our DFT code, with a search for lower electronic states, 2 runs (90 to 93 atoms): 37 to 67 s each on 16 vCPUs (AMD EPYC).", "RPBE single point on a slab in our DFT code, with a search for lower electronic states, 2 runs (90 to 93 atoms): 27 to 42 s each on 16 vCPUs (AMD EPYC).", "searches for saddles and their ends with a learned potential, and not DFT (93 atoms): 9 s on one shared H100.", "rev-vdW-DF2 force constants of an adsorbate by finite differences in our DFT code (93 atoms): 286 s on 16 vCPUs (AMD EPYC)."]}